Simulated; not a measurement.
{"formula": "Y4MgAg5", "space_group": "P4/mmm", "property": "plasma frequency and Fermi velocity", "method": {"name": "r²SCAN", "program": "The DFT code and BoltzTraP2 26.3.1", "known_error": "In our tests on 28 metals, its plasma frequencies missed the measured ones by 13% in the median and were mostly too high, most of all in the magnets Fe and FeSn, at 1.7 and 2.6 times the measured."}, "notes": ["BoltzTraP2 interpolated the bands from 255 irreducible k-points. The sums over the Fermi surface are at 300 K, without spin–orbit coupling. The plasma frequency is Drude's, unscreened. All electrons are taken to have one mean free path λ, which isn't calculated. Correlations that make electrons heavier are left out."], "values": {"plasma_frequency_eV": 4.48, "rms_fermi_velocity_1e5_m_per_s": 5.48, "resistivity_times_mean_free_path_1e-16_ohm_m2": 14.5, "lowest_plasma_frequency_eV": 4.11, "highest_plasma_frequency_eV": 4.66, "resistivity_times_mean_free_path_along_best_axis_1e-16_ohm_m2": 13.3, "resistivity_times_mean_free_path_along_worst_axis_1e-16_ohm_m2": 17.9}, "structure": {"cell": {"a": 3.576, "c": 17.826}, "sites": [["Y", "2g", 0, 0, 0.1904], ["Y", "2g", 0, 0, 0.3967], ["Mg", "1a", 0, 0, 0], ["Ag", "1d", 0.5, 0.5, 0.5], ["Ag", "2h", 0.5, 0.5, 0.0866], ["Ag", "2h", 0.5, 0.5, 0.2935]], "relaxed_in": "r²SCAN", "starting_structure": "a calculated one from the Alexandria database"}, "ground_state": {"method": "r²SCAN", "program": "dft", "energy_above_hull_meV_per_atom": 26, "magnetic_order": "none"}, "notes_on_the_results": {"notes": ["The plasma frequency is 4.66 eV in the ab plane and 4.11 along c, with a root mean square of 4.48. On their own k-mesh, these sums have 0.58 states per eV and atom at the Fermi level.", "The resistivity times λ is 13.3 × 10⁻¹⁶ Ω m² in the ab plane and 17.9 along c, with a harmonic mean of 14.5."]}, "run_times": {"this_property": ["r²SCAN single point with band energies (10 atoms, 256 k-points, bands at 45 k-points): 21 s on 4 vCPUs (AMD EPYC).", "r²SCAN single point with band energies, 4 runs (10 atoms, 256 k-points): from 10 s (bands at 108 k-points) to 25 s (bands at 320 k-points) on 16 vCPUs (AMD EPYC), summing to 72 s.", "BoltzTraP2, band interpolation and Boltzmann transport, 3 runs (10 atoms, 7 bands): from 8 s (108 irreducible k-points) to 11 s (45 irreducible k-points) on 4 vCPUs (Intel Xeon), summing to 29 s.", "Together these used 23 vCPU-minutes."]}}